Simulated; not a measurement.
{"formula": "PrBiCu2O2S2", "space_group": "P4mm", "property": "relaxed structure and formation energy", "method": {"name": "r²SCAN", "program": "Our DFT code, and our DFT code for spin–orbit coupling", "known_error": "On compounds of trivalent lanthanides with 4f in the core in our tests, it missed measured volumes by 1.5% and five formation enthalpies by 0.1 eV per atom on average. Its competing phases and elements may have used any of our builds. Put on one zero, their energies agreed within 0.13 meV per atom in nine of ten, but about one magnetic run in fifty ended in another state."}, "notes": ["A learned potential took the relaxation's first steps, and DFT finished it. No distortion of lower symmetry was looked for, except any that an order of spins or orbitals brings, so the crystal may be unstable against one.", "The values with spin–orbit coupling rest on a further run, with no atom moved. All the others leave it out. In our tests on four compounds of Pb, formation energies lay 0.12 eV per atom below measured enthalpies on average without the coupling, and 0.03 below with it.", "The hull is built from a list of measured and predicted phases of these elements, in the same method. Most of those were relaxed by a learned potential and then loosely by DFT, which in a few left the potential's cell as it was.", "A label such as S1 counts that element's sites, in the structure's order.", "Our list of phases has no other structure of this formula, so none was compared.", "Pr is calculated as trivalent, with its 4f electrons held in the core, so their moment and levels are left out. Its PAW file is pslibrary's, regenerated with an added f projector that was set by agreement with VASP.", "Its two gaps alone don't show whether spin–orbit coupling has inverted the bands.", "r²SCAN puts Cu's and Ag's filled d levels too high, so such a compound's gap is typically 0.6 to 1.1 eV too narrow, and can close.", "With spin–orbit coupling a gap in r²SCAN is usually too narrow, unless the bands are inverted, so it needn't be nearer the real one than the gap without."], "values": {"formation_energy_eV_per_atom": -1.468, "energy_above_hull_meV_per_atom": 0, "band_gap_eV": 0.89, "gap_is_direct": false, "least_direct_gap_eV": 0.9, "density_g_per_cm3": 7.28, "volume_Å3_per_atom": 16.35, "magnetic_order_without_4f_moments": "none", "formation_energy_with_spin_orbit_eV_per_atom": -1.413, "band_gap_with_spin_orbit_eV": 0.66, "least_direct_gap_with_spin_orbit_eV": 0.67, "dimensions_of_bonding": 3, "is_polar": true, "nearest_neighbours_Å": {"Bi–O": 2.27, "Cu–S": 2.34, "Pr–O": 2.39}, "neighbours": {"Pr": "4 O at 2.39 Å and 4 S at 3.11 Å", "Bi": "4 O at 2.27 Å and 4 S at 3.31 Å [1 more S at 3.97 Å]", "Cu": "4 S (2 at 2.34 and 2 at 2.46 Å) and 4 Cu at 2.76 Å [CuS₄ tetrahedron, angles 105 to 113°]", "O": "2 Bi at 2.27 Å and 2 Pr at 2.39 Å", "S1": "4 Cu at 2.34 Å and 4 Bi at 3.31 Å", "S2": "4 Cu at 2.46 Å and 4 Pr at 3.11 Å"}, "shortest_distances_of_other_pairs_Å": {"Pr–Cu": 3.52, "Bi–Cu": 3.68, "Pr–Bi": 3.75, "Pr–Pr": 3.9, "Bi–Bi": 3.9}, "lowest_mixture_of_other_formulas": [{"formula": "BiCuS2", "space_group": "Pnma", "share_of_atoms": 0.25, "formation_energy_eV_per_atom": -0.361, "structure_is_from": "the Materials Project"}, {"formula": "BiCuOS", "space_group": "P4/nmm", "share_of_atoms": 0.25, "formation_energy_eV_per_atom": -0.763, "structure_is_from": "OQMD"}, {"formula": "Pr2O2S", "space_group": "P-3m1", "share_of_atoms": 0.234, "formation_energy_eV_per_atom": -3.328, "structure_is_from": "the Materials Project"}, {"formula": "Pr2O2(SO4)", "space_group": "C2/c", "share_of_atoms": 0.141, "formation_energy_eV_per_atom": -2.883, "structure_is_by_analogy": true}, {"formula": "Cu", "share_of_atoms": 0.125}], "energy_above_that_mixture_meV_per_atom": -2}, "structure": {"cell": {"a": 3.905, "c": 8.579}, "sites": [["Pr", "1a", 0, 0, 0], ["Bi", "1b", 0.5, 0.5, 0.2956], ["Cu", "2c", 0.5, 0, 0.6586], ["O", "2c", 0.5, 0, 0.1601], ["S", "1a", 0, 0, 0.5081], ["S", "1b", 0.5, 0.5, 0.8331]], "relaxed_in": "r²SCAN", "before_relaxation": {"source": "a calculated one from the Open Quantum Materials Database", "space_group": "P4mm", "cell": {"a": 3.921, "c": 8.505}, "sites": [["Pr", "1a", 0, 0, 0], ["Bi", "1b", 0.5, 0.5, 0.299], ["Cu", "2c", 0.5, 0, 0.6562], ["O", "2c", 0.5, 0, 0.1588], ["S", "1a", 0, 0, 0.5022], ["S", "1b", 0.5, 0.5, 0.8305]]}}, "notes_on_the_results": {"notes": ["Through its 4 O and 4 S, Pr shares faces with 4 Pr, edges with 4 Bi and 4 Cu, and corners with 4 Pr and 8 Cu. Through its 4 O and 4 S, Bi shares faces with 4 Bi, edges with 4 Pr and 4 Cu, and corners with 4 Bi and 8 Cu. Through its 4 S, Cu shares edges with 2 Pr, 2 Bi and 4 Cu, and corners with 4 Pr, 4 Bi and 4 Cu (Cu–S–Cu 105 to 113°).", "The strongest bonds, judged by their lengths, form layers, but the longer bonds between those, of which the shortest is Bi–S at 3.31 Å, add up to enough for the network to count as three-dimensional. They wouldn't if all were about 0.1 Å longer, so calling it three-dimensional says little about how firmly the layers hold.", "The formation energy is relative to double hcp Pr, rhombohedral Bi, fcc Cu, O₂ molecules and orthorhombic S₈.", "Formation energies here have false steps from one lanthanide to the next. In our tests against measurement, and relative to La₂O₃, the sesquioxides in plain r²SCAN are bound too weakly by 0.4 eV for each Pr, 0.25 for Nd and 0.1 for Sm, and too strongly for Tb to Tm. The steps are smaller in alloys. The energy above the hull mostly cancels these steps. r²SCAN binds monovalent Cu in oxides too weakly against divalent Cu and the metal, by about 0.1 eV for each Cu atom in our test against measurement. So it makes Cu₂O unstable against CuO and Cu, though the real one is stable. These calculations overstate the lanthanides' contraction. In our r²SCAN tests against measured cells, insulators' volumes were typically 2% too large with Pr or Nd and 1 to 2% too small with Dy to Tm, against 0.5% too large with Y, La or Lu. Pr's filled 4f level can really lie above the anions' bands, and narrow the gap greatly. Pr₂O₃'s measured optical gap is 3.9 eV (quoted by Boust et al., arXiv:2110.00400), while in our test HSE06 gave 5.3 with Pr's 4f shell frozen.", "No moments survive from a start with parallel spins.", "The band gap is indirect, from Γ to Z. The least direct gap lies at Z.", "The earlier builds can't add it with PAW files that hold 4f electrons in the core. The two runs' gaps are 0.66 eV with the coupling and 0.89 eV without it. The gap with the coupling is given as it stands, so its difference from the ground state's own gap includes the change of PAW data."]}, "run_times": {"relaxation_and_ground_state": ["The learned potential PET-OMat, first guess at the structure, which DFT may not use (8 atoms): 8 s on 4 vCPUs (AMD EPYC).", "Our DFT code, r²SCAN single point, 2 runs (8 atoms): 18 s (64 k-points, spin-polarised) and 27 s (512 k-points) on 4 vCPUs (Intel Xeon).", "Our DFT code, r²SCAN relaxation, 2 runs (8 atoms): 22 s (294 k-points, 2 steps) and 30 s (144 k-points, 8 steps) on 4 vCPUs (Intel Xeon).", "Our DFT code, r²SCAN single point with band energies, 2 runs (8 atoms, 192 k-points): 18 s (bands at 6 k-points) and 24 s (bands at 122 k-points) on 4 vCPUs (Intel Xeon).", "Our DFT code, r²SCAN single point with band energies (8 atoms, 100 k-points, bands at 11 k-points): 17 s on 4 vCPUs (Intel Xeon).", "Our DFT code, r²SCAN+SOC single point with band energies (8 atoms, 100 k-points, bands at 11 k-points, with a search for the band edges over many further k-points): 2.3 min on 4 vCPUs (Intel Xeon).", "Together these used 20 vCPU-minutes."]}}